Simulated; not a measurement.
{"subject": "Diffusion of one Ir adatom on monolayer WS₂ under 1.5% of biaxial tension", "series": ["Adatoms on monolayer WS₂ under 1.5% of biaxial tension, in which the adatom changes", "Ir adatoms on monolayer WS₂, under strain, in which the biaxial strain changes"], "substrate": "The cell has W₁₆S₃₂ and one adatom, in 12.87 × 12.87 Å at 60°, and is 18.6 Å high. The sheet is free-standing, with no atom held, and its unstrained r²SCAN+rVV10 lattice constant is 3.170 Å. The clean slab was relaxed in each semilocal method, also from one random shake, which found nothing lower by over 0.02 eV.", "method": {"r²SCAN+rVV10": "Plane-wave PAW in the DFT code, with a cutoff of 570 eV (the middle of a smooth one), 2 × 2 k-points centred on Γ, Gaussian smearing of 0.01 eV extrapolated to zero, and a dipole correction. Spin is collinear, with a free moment. Each site and saddle is converged to 0.03 eV/Å on DFT's own forces, and each saddle's DFT curvature along its path is negative or nearly zero, unless a doubt says otherwise. Forces had an SCF tolerance of 1e-6 eV an atom, which is looser than the default. Each energy had the default, and the program's search for lower electronic states.", "rev-vdW-DF2": "Converged in the same way at its own lattice constant (+0.1%), with a cutoff of 420 eV. Its points began at r²SCAN+rVV10's, and it had no search of its own for other sites or paths.", "PBEsol": "Converged in the same way at its own lattice constant (-0.8%), with a cutoff of 420 eV. Its points began at r²SCAN+rVV10's, and it had no search of its own for other sites or paths.", "HSE06+D3(BJ)": "Single points on r²SCAN+rVV10's structures, at 420 eV, with the search for lower electronic states. D3 has its published weights, under which its coefficients can jump along a path, so the barriers are HSE06's without it. Only each route's highest saddle was repeated.", "search": "The learned potential PET-MAD-S v1.6.0 and then PET-OMat-S v1.0.0, corrected to this case's 101 r²SCAN+rVV10 points, proposed the structures. From 6 unlike places it found 4 sites and traced 5 paths between sites. Exchange with the surface's atoms isn't covered. Every energy here is DFT's, but which sites a saddle joins, and the stability of each point in other directions, rest on that corrected potential.", "left_out": "The energies have no zero-point or thermal part, and no spin–orbit coupling. The cell is neutral, and the surface has no defects but those named."}, "known_errors": ["Against 87 measured barriers on flat faces, mostly of metals, r²SCAN+rVV10's median error is 26% (0.08 eV), more often too high than too low, which misses our mark of 20%. Between cases that share an adatom or a substrate and differ by over 0.1 eV, it has the right order in 169 of 186 pairs, with a mean error of 47% of the mean difference. The measurements have errors too, and those of different laboratories sometimes differ severalfold. Only 9 of them aren't on metals (Ge(001), Si(001), TiO2(110), graphene), and there the median error is 31% (0.09 eV), or 26% in PBEsol.", "Against 26 measured adsorption energies of metal atoms, nearly all on metals, r²SCAN+rVV10's median error is 26% (0.53 eV; always guessing the measured median gives 15%), and it binds too strongly in 21. That misses our mark of 10%.", "A harder search from other starts, begun on another potential, was made for 10 random cases of this sort. It changed 1 of 8 barriers by over 0.03 eV (+0.03 eV), and 1 more had a value in only one of the searches. Rearranged structures are only met by chance, and it met one over 0.1 eV below the usual search's lowest in none of those cases. In one its lowest site was 0.4 eV (15%) higher.", "In 5 random cases on sheets, a wider cell changed barriers by a mean of 0.01 eV (2% of their mean size) and at most 0.02 eV, and adsorption energies by a mean of 0.03 eV (1% of their mean size) and at most 0.08 eV. In 1 case the larger cell gave no barrier."], "meanings": "An adsorption energy is from the clean slab and the free atom, and is negative where the atom binds. A barrier for hopping is the highest saddle on the lowest route that was found from the adatom's lowest site to a copy of it, less that site's energy. A structure counts as rearranged, and not as a site, if an atom of the slab has left its place, or if the adatom lies over 2 Å below where it would touch the slab from above (by covalent radii).", "doubts": ["Some of these results are doubtful; see the notes after them."], "energies_eV": {"adsorption energy": {"r²SCAN+rVV10": -2.888, "rev-vdW-DF2": -3.17, "PBEsol": -3.819, "HSE06+D3(BJ)": -2.819}}, "not_found": ["The barrier for hopping in the easiest direction isn't given in r²SCAN+rVV10, rev-vdW-DF2, PBEsol and HSE06, as r²SCAN+rVV10's lowest route runs below the site from which it starts, by 0.99 eV on the corrected potential (though DFT converged no well as deep), so the atom may be trapped on the way. That route's top lies 0.81, 0.74, 0.71 and 0.99 eV above the site."], "agreement_between_methods": ["The adsorption energy spans 1.000 eV among these 4 methods, or 32% of their mean size.", "They agree on the sign of each energy that more than one of them gives."], "sites_and_saddles_in_r²SCAN+rVV10": {"lowest site": {"place": "the site above W", "nearest_neighbours_A": "2 S at 2.23, 1 S at 2.26, 1 W at 2.66", "height_over_the_clean_slab's_outermost_atom_A": 1.12, "most_displaced_atom_of_the_slab": "S, by 0.16 Å", "adatom's_Bader_charge_e": 0.15, "adatom's_Hirshfeld_moment_muB": 0.64, "cell's_moment_muB": 1.0, "highest_filled_and_lowest_empty_level_at_the_sampled_k_points_from_the_vacuum_eV": {"r²SCAN+rVV10": [-5.23, -4.87], "HSE06+D3(BJ)": [-5.47, -4.44]}, "atoms_around_the_adatom_A": "Ir 0.00 0.00 0.00; S -0.09 -1.97 -1.05; S 1.66 1.06 -1.05; S -1.74 1.01 -1.03; W -0.03 0.02 -2.66; S 3.16 -1.82 -1.12; S -3.28 -1.84 -1.12; S -0.04 3.77 -1.12; W 3.17 0.04 -2.66; W 1.55 -2.77 -2.66"}, "saddle of the hop, whose barrier isn't given": {"energy_over_the_lowest_site_eV": 0.809, "nearest_neighbours_A": "1 S at 2.14, 1 S at 2.25, 1 S at 2.26, 1 W at 2.63, 1 W at 2.68, 1 W at 2.91", "height_over_the_clean_slab's_outermost_atom_A": 0.45, "most_displaced_atom_of_the_slab": "S, by 0.82 Å", "adatom's_Bader_charge_e": -0.14, "adatom's_Hirshfeld_moment_muB": 0.45, "cell's_moment_muB": 1.0, "highest_filled_and_lowest_empty_level_at_the_sampled_k_points_from_the_vacuum_eV": {"r²SCAN+rVV10": [-5.22, -4.99], "HSE06+D3(BJ)": [-5.39, -4.69]}, "adatom's_rough_share_of_the_motion_along_the_path": 0.16, "atoms_around_the_adatom_A": "Ir 0.00 0.00 0.00; S -1.73 -1.26 0.12; S 0.30 2.21 -0.34; S 2.05 -0.88 -0.35; W -1.32 1.17 -1.95; W 0.33 -1.87 -1.89; W 1.90 1.06 -1.94; S -2.98 2.02 -0.46; S -1.31 -0.82 -3.31; S 0.30 -3.73 -0.43; W -2.97 -1.79 -1.90; S 1.84 -0.84 -3.46; S 0.28 1.96 -3.52; S 3.52 1.98 -0.45"}, "other site 1": {"energy_over_the_lowest_site_eV": 0.524, "nearest_neighbours_A": "1 S at 2.10, 2 S at 2.38, 2 W at 2.64", "height_over_the_clean_slab's_outermost_atom_A": 0.47, "most_displaced_atom_of_the_slab": "S, by 1.18 Å, with its neighbours 1 Ir at 2.10, 1 W at 2.53 Å", "adatom's_Bader_charge_e": -0.07, "adatom's_Hirshfeld_moment_muB": 0.33, "cell's_moment_muB": 1.0, "highest_filled_and_lowest_empty_level_at_the_sampled_k_points_from_the_vacuum_eV": {"r²SCAN+rVV10": [-5.29, -4.78]}, "atoms_around_the_adatom_A": "Ir 0.00 0.00 0.00; S 0.00 2.06 0.41; S -1.69 -1.61 -0.42; S 1.69 -1.61 -0.42; W 1.71 0.22 -2.00; W -1.71 0.22 -2.00; W 0.00 -2.45 -2.02; S 3.27 1.23 -0.48; S -3.27 1.23 -0.48; S 0.00 1.26 -3.31; W 0.00 3.20 -1.85"}}, "clean_surface": {"band_edges_on_a_Γ_centred_3x3_mesh_from_the_vacuum_eV": {"r²SCAN+rVV10": [-5.85, -4.26], "HSE06+D3(BJ)": [-6.06, -4.08]}, "the_same_at_the_k_points_of_the_adatom's_runs,_which_can_miss_the_edges": {"r²SCAN+rVV10": [-5.85, -3.97], "HSE06+D3(BJ)": [-6.06, -3.77]}}, "free_atom": {"moment_muB": {"r²SCAN+rVV10": 3.0, "rev-vdW-DF2": 3.0, "PBEsol": 3.0, "HSE06+D3(BJ)": 3.0}}, "notes_on_the_results": {"doubts": ["The search in r²SCAN+rVV10 ended with a site or path that DFT hadn't converged and that might change a barrier."]}, "run_times": ["r²SCAN+rVV10 scan of a sheet's lattice constant in the DFT code (3 atoms): 13 s on 8 vCPUs (AMD EPYC).", "r²SCAN+rVV10 relaxation of a clean slab (48 atoms): 109 s on 16 vCPUs (AMD EPYC).", "search for sites and paths on the learned potential PET-MAD-S v1.6.0 (49 atoms): 207 s on 8 vCPUs (AMD EPYC).", "r²SCAN+rVV10 single points that steer the search in the DFT code, 9 runs (49 atoms): 12 to 30 s each on one H100.", "search for sites and paths on the learned potential PET-OMat-S v1.0.0, corrected to the DFT points so far, 10 runs (49 atoms): 180 to 707 s each on 8 vCPUs (AMD EPYC, Intel Xeon).", "r²SCAN+rVV10 points that settle a minimum, and its search for lower states, in the DFT code, 2 runs (49 atoms): 72 to 108 s each on one H100.", "r²SCAN+rVV10 points that settle a saddle, and its search for lower states, in the DFT code, 9 runs (49 atoms): 42 to 114 s each on one H100.", "r²SCAN+rVV10 single point of a clean slab, with the search for lower states, in the DFT code (48 atoms): 22 s on one H100.", "r²SCAN+rVV10 states of a free atom in the DFT code (1 atoms): 242 s on 8 vCPUs (AMD EPYC).", "r²SCAN+rVV10 single point of a clean slab, for its band edges, in the DFT code (48 atoms): 9 s on one H200.", "rev-vdW-DF2 scan of a sheet's lattice constant in the DFT code (3 atoms): 23 s on 8 vCPUs (AMD EPYC).", "rev-vdW-DF2 relaxation of a clean slab, 2 runs (48 atoms): 16 to 61 s each on 16 vCPUs (AMD EPYC).", "rev-vdW-DF2 single point of a clean slab, with the search for lower states, in the DFT code (48 atoms): 30 s on 16 vCPUs (AMD EPYC).", "rev-vdW-DF2 states of a free atom in the DFT code (1 atoms): 164 s on 8 vCPUs (AMD EPYC).", "rev-vdW-DF2 points that settle a minimum, and its search for lower states, in the DFT code (49 atoms): 47 s on one H100.", "rev-vdW-DF2 points that settle a saddle, and its search for lower states, in the DFT code (49 atoms): 103 s on one H100.", "PBEsol scan of a sheet's lattice constant in the DFT code (3 atoms): 12 s on 8 vCPUs (AMD EPYC).", "PBEsol relaxation of a clean slab, 2 runs (48 atoms): 7 to 35 s each on 16 vCPUs (AMD EPYC).", "PBEsol single point of a clean slab, with the search for lower states, in the DFT code (48 atoms): 26 s on 16 vCPUs (AMD EPYC).", "PBEsol states of a free atom in the DFT code (1 atoms): 30 s on 8 vCPUs (AMD EPYC).", "PBEsol points that settle a minimum, and its search for lower states, in the DFT code (49 atoms): 42 s on one H100.", "PBEsol points that settle a saddle, and its search for lower states, in the DFT code (49 atoms): 63 s on one H100.", "HSE06+D3(BJ) single point of a clean slab, with the search for lower states, in the DFT code (48 atoms): 28 s on one H200.", "HSE06+D3(BJ) states of a free atom in the DFT code (1 atoms): 198 s on 8 vCPUs (AMD EPYC).", "HSE06+D3(BJ) single point of a clean slab, for its band edges, in the DFT code (48 atoms): 9 s on one H200.", "HSE06+D3(BJ) single points, with the search for lower states, in the DFT code (49 atoms): 63 s on one H100."]}